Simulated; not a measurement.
{"formula": "Ti2Nb2Co", "space_group": "I4/mmm", "property": "altermagnetism and spin splitting", "method": {"name": "r²SCAN", "program": "dft", "known_error": "Its classing of a given order agreed with a second analysis for all 137 antiferromagnets in our tests, so it is as sure as the calculated order and structure."}, "notes": ["The remaining notes are on the crystal's structure and ground state.", "r²SCAN puts the magnetic metals Cr, Fe and Co too low in energy beside many of their compounds, so one that has been made can seem unstable, most of all where that element is among its competing phases.", "r²SCAN can give a metal moments that are too large, or that the real one lacks, and can choose the wrong order."], "structure": {"cell": {"a": 3.156, "c": 15.981}, "sites": [["Ti", "4e", 0, 0, 0.4094], ["Nb", "4e", 0, 0, 0.1984], ["Co", "2a", 0, 0, 0]], "relaxed_in": "r²SCAN", "starting_structure": "a calculated one from the Alexandria database"}, "values": {"is_altermagnet": false, "largest_spin_moment_within_a_sphere_μB": 1.41}, "ground_state": {"method": "r²SCAN", "program": "dft", "energy_above_hull_meV_per_atom": 62, "magnetic_order": "antiferromagnetic"}, "notes_on_the_results": {"notes": ["In the calculated order, spins are parallel out to 7.06 Å, and opposed in all of the Co–Co pairs at 8.30 Å and in none at 8.93 Å. The real crystal's pattern can be another.", "It isn't an altermagnet, since a translation takes one spin's atoms to the other's, which makes the two spins' bands the same at every k-point. None of the orders that were searched is one."]}}